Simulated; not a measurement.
{"formula": "Fe2NbAl", "space_group": "P4/mmm", "property": "electric field gradients and quadrupole couplings", "method": {"name": "r²SCAN", "program": "dft", "known_error": "In our tests on 74 crystals, none a known magnet or with a U, 83 quadrupole couplings lay typically 10% from the measured ones, but small ones can be far off, and in four salts with nearly degenerate d orbitals Fe's Mössbauer splittings were mostly 1.6 to 3 times too large."}, "notes": ["The gradients are for atoms at rest. Vzz is the tensor's principal value of largest size. A coupling is the size of eQVzz/h, for the isotope's tabulated quadrupole moment Q (Stone, IAEA, INDC(NDS)-0833, 2021).", "The gradients are those of the magnetic state, whose order, uneven filling of the orbitals or slight distortion can give a site a gradient or an asymmetry that the structure's symmetry forbids. Where it makes a site's atoms differ, the largest is given. An NQR line leaves out the hyperfine field of that order, which would split it.", "The remaining notes are on the crystal's structure and ground state.", "r²SCAN puts the magnetic metals Cr, Fe and Co too low in energy beside many of their compounds, so one that has been made can seem unstable, most of all where that element is among its competing phases.", "r²SCAN can give a metal moments that are too large, or that the real one lacks, and can choose the wrong order."], "caution": "Some of these results are doubtful; see the notes after them.", "structure": {"cell": {"a": 4.227, "c": 3.038}, "sites": [["Fe", "2e", 0, 0.5, 0.5], ["Nb", "1a", 0, 0, 0], ["Al", "1c", 0.5, 0.5, 0]], "relaxed_in": "r²SCAN", "starting_structure": "a calculated one from the Open Quantum Materials Database"}, "values": {"sites": {"Fe": {"Vzz_1e21_V_per_m2": -1.51, "asymmetry": 0.79}, "Nb": {"Vzz_1e21_V_per_m2": 2.81, "asymmetry": 0.0, "isotope": "93Nb", "quadrupole_coupling_size_MHz": 21.7, "highest_NQR_line_MHz": 3.62}, "Al": {"Vzz_1e21_V_per_m2": 1.96, "asymmetry": 0.0, "Vzz_axis": "along c", "isotope": "27Al", "quadrupole_coupling_size_MHz": 6.95, "highest_NQR_line_MHz": 2.08}}}, "ground_state": {"method": "r²SCAN", "program": "dft", "energy_above_hull_meV_per_atom": 71, "magnetic_order": "antiferromagnetic"}, "notes_on_the_results": {"notes": ["By Löwdin's projections, Al's p orbital along the axis of Vzz holds 0.77 electrons, and the two across it 0.96 each on average. These counts move charge from anions to cations, so they compare only between sites with like neighbours, and to about 0.03 electron. In our tests an imbalance of under 0.2 electron followed the gradient poorly.", "At Fe and Nb, a coarser mesh of k-points may change the gradient by up to a quarter, or by 0.04 × 10²¹ V/m² where it is small.", "The remaining notes are on the crystal's structure and ground state.", "Another structure of this formula, one from the Materials Project in space group Fm-3m, lies 54 meV per atom below the crystal."]}, "run_times": {"this_property": ["r²SCAN single point with electric field gradients, 2 runs (8 atoms, spin-polarised): 32 s (1,694 k-points) and 39 s (3,528 k-points) on 16 vCPUs.", "r²SCAN single point (8 atoms, 810 k-points, spin-polarised): 67 s on 4 vCPUs (Intel Xeon).", "Together these used 23 vCPU-minutes."]}}